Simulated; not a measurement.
{"formula": "Ag5F", "space_group": "Cm", "property": "orbital make-up of the electronic states", "method": {"name": "r²SCAN, with Löwdin's projections of the states", "program": "our DFT code", "known_error": "In our tests on 61 crystals, our DFT code and VASP agreed within 0.05 eV on a centre and 1 point on a share nine times in ten, but another choice of orbitals often changes a share by 10 to 60% of itself, and typically moves a centre by 0.1 eV, or by 0.3 for an early metal's d and 0.7 for a metal's p."}, "notes": ["Our DFT code projects the states on free atoms' orbitals, made orthogonal by Löwdin's method, and our own script averages over energy, so counts and shares are approximate.", "A shell's centre is the mean energy of the middle 80% of its filled states, over all its element's atoms, and its marks are the means around their 10% and 90% points. Its count includes its share of the bonds, so a formally empty shell has one too.", "What a shell has below the lowest energy that is counted, as in the 2s bands of N, O and F, is left out, so its count can be short.", "Energies are from the Fermi level, and states are counted down to −12 eV. A shell may have gaps between its marks, so its centre is a mean and needn't be a level. Weight in a distant band can pull a mark far out, and the centre too.", "Densities of states are of both spins, and are converged to about 5%, except beside narrow peaks and in dips. Those at the Fermi level are averaged over about 0.1 eV, so beside a steep edge they take in its tail."], "caution": "Some of these results are doubtful; see the notes after them.", "values": {"filled_shells": {"Ag 4d": {"electrons_per_atom": 9.9, "centre_eV": -4.37, "lower_mark_eV": -5.9, "upper_mark_eV": -3.0}, "F 2p": {"electrons_per_atom": 5.7, "centre_eV": -4.96, "lower_mark_eV": -6.5, "upper_mark_eV": -2.5}}, "states_at_the_fermi_level_per_eV_per_atom": 0.23, "mean_states_per_eV_per_atom_in_ranges_from_the_fermi_level": {"−1.5 to 0 eV": 0.2, "−0.3 to 0 eV": 0.23, "0 to 0.3 eV": 0.21, "0 to 1.5 eV": 0.22}, "shares_at_the_fermi_level_percent": {"Ag 4d": 14, "F 2p": 7, "the rest": 79}, "states_at_the_fermi_level_per_eV_per_atom_of_its_element": {"Ag 4d": 0.038, "F 2p": 0.091}}, "structure": {"cell": {"a": 14.237, "b": 2.894, "c": 4.893, "beta": 102.2}, "sites": [["Ag", "2a", 0, 0, 0], ["Ag", "2a", 0.1177, 0, 0.5809], ["Ag", "2a", 0.3203, 0, 0.8953], ["Ag", "2a", 0.4409, 0, 0.4469], ["Ag", "2a", 0.6754, 0, 0.1017], ["F", "2a", 0.803, 0, 0.4805]], "relaxed_in": "r²SCAN", "starting_structure": "a calculated one from the Alexandria database"}, "ground_state": {"method": "r²SCAN", "program": "our DFT code", "energy_above_hull_meV_per_atom": 91, "magnetic_order": "none"}, "notes_on_the_results": {"notes": ["Within 1.5 eV of the Fermi level the density of states, per eV and atom and averaged over about 0.1 eV, is highest (0.25) at +0.90 eV. Within 1.5 eV of the Fermi level it is lowest (0.17) at the lower end of that range.", "The rest of the states lies in shells that aren't named, such as most elements' outer s, or in no orbital, as between the atoms. At the Fermi level it is so large that the named shells are a poor description. Most metals' empty p shells aren't projected on, so their neighbours' counts and shares take in part of that weight."]}, "run_times": {"this_property": ["Our DFT code, r²SCAN single point with density of states (6 atoms, 1,352 k-points, 7,406-point k-mesh for the density of states): 76 s on 16 vCPUs (AMD EPYC)."]}}